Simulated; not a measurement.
{"formula": "AgInSeS", "space_group": "I2_12_12_1", "property": "band gap", "method": {"name": "HSE06, without phonons or spin–orbit coupling, but for the values that name the coupling", "program": "dft", "known_error": "In our tests on 80 compounds of Cu or Ag, HSE06 missed the measured gap by 0.35 eV on average, and was usually too narrow."}, "values": {"band_gap_eV": 1.23, "gap_type": "direct", "valence_top_at": "Γ", "conduction_bottom_at": "Γ", "least_direct_gap_eV": 1.23, "band_gap_with_spin_orbit_eV": 1.22}, "structure": {"cell": {"a": 5.875, "b": 6.081, "c": 11.544}, "sites": [["Ag", "4c", 0, 0.25, 0.1054], ["In", "4c", 0, 0.25, 0.6253], ["Se", "4a", 0.757, 0, 0.25], ["S", "4b", 0.25, 0.9792, 0]], "relaxed_in": "r²SCAN+rVV10", "starting_structure": "a calculated one from the Materials Project"}, "ground_state": {"method": "r²SCAN+rVV10", "program": "dft", "energy_above_hull_meV_per_atom": 5, "band_gap_eV": 0.61, "magnetic_order": "none"}, "notes_on_the_results": {"notes": ["The gap with spin–orbit coupling is HSE06's, less the 0.01 eV that the coupling takes from the gap in r²SCAN on this structure."]}, "run_times": {"this_property": ["HSE06 single point with band energies (8 atoms, 75 k-points, bands at 1 k-point): 27 s on 16 vCPUs (AMD EPYC).", "r²SCAN single point, 2 runs (8 atoms): 9 s (48 k-points) and 16 s (200 k-points) on 4 vCPUs (AMD EPYC).", "r²SCAN single point with band energies, 2 runs (8 atoms, 128 k-points): 13 s (bands at 4 k-points) and 28 s (bands at 115 k-points) on 4 vCPUs (AMD EPYC).", "r²SCAN+SOC single point with band energies (8 atoms, 75 k-points, with a search for the band edges over many further k-points): 29 s on 16 vCPUs (AMD EPYC).", "Together these used 19 vCPU-minutes.", "Of these, the runs added for a study of the band edges with spin–orbit coupling (methods run: r²SCAN, r²SCAN+SOC) used 12 vCPU-minutes.", "A calculation may also rest on runs that weren't added for it."]}}